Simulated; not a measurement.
{"formula": "Y4RhGa", "space_group": "C2/c", "property": "relaxed structure and formation energy", "method": {"name": "r²SCAN", "program": "dft", "known_error": "On alloys and other crystals with few anions or none in our tests, it missed measured formation enthalpies by 0.05 eV per atom and volumes by 1.5% on average. Its competing phases and elements may have used any of our builds. Put on one zero, their energies agreed within 0.13 meV per atom in nine of ten, but about one magnetic run in fifty ended in another state."}, "notes": ["A learned potential took the relaxation's first steps, and DFT finished it. No distortion of lower symmetry was looked for, except any that an order of spins or orbitals brings, so the crystal may be unstable against one.", "The hull is built from a list of measured and predicted phases of these elements, in the same method. Most of those were relaxed by a learned potential and then loosely by DFT, which in a few left the potential's cell as it was.", "In our tests the cohesive energies of 22 transition metals missed by 0.4 eV per atom on average, and a compound carries its elements' errors in proportion.", "The states at the Fermi level are averaged over about 0.1 eV.", "A label such as Y1 counts that element's sites, in the structure's order.", "The formation energy is relative to hcp Y (ferromagnetic in r²SCAN, unlike the real metal; the moments lower that metal by about 40 meV per Y atom), fcc Rh and α-Ga.", "Our list of phases has no other structure of this formula, so none was compared."], "caution": "Some of these results are doubtful; see the notes after them.", "structure": {"cell": {"a": 8.922, "b": 13.434, "c": 6.183, "beta": 121.34}, "sites": [["Y", "8f", 0.1229, 0.1828, 0.0932], ["Y", "8f", 0.21, 0.4367, 0.3009], ["Rh", "4e", 0, 0.9998, 0.25], ["Ga", "4e", 0, 0.6308, 0.25]], "relaxed_in": "r²SCAN", "before_relaxation": {"source": "a calculated one from the Alexandria database", "space_group": "C2/c", "cell": {"a": 8.942, "b": 13.374, "c": 6.123, "beta": 120.08}, "sites": [["Y", "8f", 0.1228, 0.1814, 0.0925], ["Y", "8f", 0.2078, 0.4345, 0.3019], ["Rh", "4e", 0, 0.9999, 0.25], ["Ga", "4e", 0, 0.6314, 0.25]]}}, "values": {"formation_energy_eV_per_atom": -0.546, "energy_above_hull_meV_per_atom": 68, "cohesive_energy_eV_per_atom": 4.67, "band_gap_eV": 0.0, "states_at_fermi_level_per_eV_per_atom": 0.64, "unenhanced_sommerfeld_coefficient_mJ_per_K2_per_mol_of_atoms": 1.52, "density_g_per_cm3": 5.54, "volume_Å3_per_atom": 26.37, "magnetic_order": "antiferromagnetic", "kind_of_order_is_decided_in_this_method": true, "net_moment_μB_per_formula_unit": 0.0, "dimensions_of_bonding": 3, "is_polar": false, "nearest_neighbours_Å": {"Y–Rh": 2.77, "Y–Ga": 3.05}, "neighbours": {"Y1": "2 Rh at 3.05 Å, 2 Ga at 3.06 and 3.09 Å and 7 Y at 3.53 to 3.62 Å", "Y2": "2 Rh at 2.77 and 2.89 Å, 2 Ga at 3.05 and 3.13 Å and 7 Y at 3.46 to 3.61 Å", "Rh": "8 Y (2 at 2.77, 2 at 2.89 and 4 at 3.05 Å) and 2 Rh at 3.09 Å", "Ga": "8 Y at 3.05 to 3.13 Å"}, "lowest_mixture_of_other_formulas": [{"formula": "Y5Rh2", "space_group": "C2/c", "share_of_atoms": 0.583, "formation_energy_eV_per_atom": -0.586, "structure_is_by_analogy": true}, {"formula": "Y3Ga2", "space_group": "I4/mcm", "share_of_atoms": 0.417, "formation_energy_eV_per_atom": -0.653, "structure_is_from": "the Materials Project"}], "energy_above_that_mixture_meV_per_atom": 68}, "notes_on_the_results": {"notes": ["Only some starts reach its moments, and DFT often gives such a metal moments that the real one lacks, so this one's may not be real."]}, "run_times": {"relaxation_and_ground_state": ["The learned potential PET-MAD, first guess at the structure, which DFT may not use (12 atoms): 13 s on 4 vCPUs (AMD EPYC).", "r²SCAN single point (12 atoms, 36 k-points, spin-polarised): 47 s on 4 vCPUs (AMD EPYC).", "r²SCAN single point, 13 runs: from 7 s (12 atoms, 160 k-points, light settings) to 2.7 min (24 atoms, 90 k-points, spin-polarised, light settings) on 16 vCPUs (AMD EPYC), summing to 12 min.", "r²SCAN relaxation, 3 runs: from 32 s (12 atoms, 288 k-points, 6 steps) to 78 s (24 atoms, 60 k-points, spin-polarised, 5 steps) on 16 vCPUs (AMD EPYC), summing to 2.8 min.", "r²SCAN single point with band energies (24 atoms, 144 k-points, bands at 130 k-points, spin-polarised): 4.2 min on 16 vCPUs (AMD EPYC).", "Together these used 5.0 vCPU-hours."]}}